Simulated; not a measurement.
{"formula": "Lu2CoAl3", "space_group": "P6_3/mmc", "property": "surface energy and work function", "of": {"face": "(1 0 -1 1)", "termination": "half a plane of Co, with Al at 0.32 Å beneath it as cut"}, "method": {"name": "r²SCAN on a slab", "program": "dft", "known_error": "In our r²SCAN tests on four faces of Fe and Ni, work functions were 0.25 to 1.0 eV too low, and Fe's mean surface energy matched measurement; other magnets' are untested."}, "notes": ["The slab was started in the crystal's magnetic order, and no other was tried at the face.", "The surface stress is rough: in our test on one face of a metal, it went from 0.8 to 1.9 N/m with the mesh and the thickness.", "The moments are sizes, for each element's outermost atoms, however deep those lie. Each is within a sphere whose radius is about 0.4 of its atom's shortest bond, so a change in that bond at the face changes the value by that alone.", "The cut leaves half of one plane on each side, and a face that ends in a whole plane can have very different values.", "The cut breaks 23.0 Lu–Al (3.14 to 3.15 Å), 9.6 Co–Al (2.61 to 2.62 Å), 9.6 Lu–Co (3.14 to 3.15 Å), 9.6 Lu–Lu (3.25 to 3.27 Å) and 7.7 Al–Al (2.63 to 2.65 Å) bonds per nm², for the two new faces together.", "The slab is bare and stoichiometric. A learned potential (PET-OMat) chose its cut and starting positions, from which r²SCAN relaxed it. A reconstruction may have been missed, and no other thickness was tried.", "The remaining notes are on the crystal's structure and ground state.", "r²SCAN can give a metal moments that are too large, or that the real one lacks, and can choose the wrong order."], "caution": "The crystal's structure or ground state is in some doubt; see the notes after the results.", "values": {"surface_energy_J_per_m2": 1.68, "work_function_eV": 3.57, "tensile_surface_stress_averaged_over_directions_N_per_m": 1.6, "outer_atoms_move_out_from_slab_middle_A": {"Co": -0.48}, "moment_within_spheres_of_topmost_atoms_μB": {"Co": 1.43}, "their_moment_within_spheres_in_the_crystal_μB": {"Co": 1.11}}, "structure": {"cell": {"a": 5.376, "c": 8.494}, "sites": [["Lu", "4f", "1/3", "2/3", 0.0576], ["Co", "2a", 0, 0, 0], ["Al", "6h", 0.8361, 0.6722, 0.25]], "relaxed_in": "r²SCAN", "starting_structure": "a calculated one from the Materials Project", "slab": {"atoms": 72, "thickness_A": 12.2, "surface_cell": {"a": 10.05, "b": 10.76, "gamma": 74.6}}}, "ground_state": {"method": "r²SCAN", "program": "dft", "energy_above_hull_meV_per_atom": 0, "magnetic_order": "antiferromagnetic"}, "notes_on_the_results": {"notes": ["Another cut of this face gives 1.69 J/m², as the mean of its two sides.", "Another cut of this face gives 1.67 J/m², as the mean of its two sides.", "Another cut of this face gives 1.66 J/m², as the mean of its two sides.", "The remaining notes are on the crystal's structure and ground state.", "Learned potentials relaxed some other structures of this formula and put them higher, and DFT didn't calculate them, so one may still be lower.", "A non-collinear magnetic order, of which none was calculated, is likely to be lower.", "In its magnetic order, a distortion strains the crystal by up to 0.2%, which is averaged out in the structure that is given."]}, "run_times": {"this_property": ["The learned potential PET-OMat, first guess at the structure, which DFT may not use (24 atoms): 9 s on 4 vCPUs (AMD EPYC).", "The learned potential PET-OMat, screening and relaxations of candidate slabs, 3 runs (at most 96 atoms): from 78 s (1 face) to 2.9 min (8 faces) on 16 vCPUs, summing to 5.8 min.", "r²SCAN relaxation in a fixed cell, 7 runs (spin-polarised, cell with vacuum): from 2.8 min (48 atoms, 35 k-points, 5 steps) to 15 min (72 atoms, 16 k-points, 6 steps) on 16 vCPUs (AMD EPYC), summing to 66 min.", "r²SCAN relaxation in a fixed cell (96 atoms, 16 k-points, spin-polarised, cell with vacuum, 5 steps): 11 min on 32 vCPUs (AMD EPYC).", "r²SCAN single point, 11 runs (spin-polarised): from 54 s (24 atoms, 539 k-points) to 19 min (72 atoms, 36 k-points, cell with vacuum) on 16 vCPUs (AMD EPYC), summing to 85 min.", "r²SCAN single point (96 atoms, 36 k-points, spin-polarised, cell with vacuum): 13 min on 32 vCPUs (AMD EPYC).", "Together these used 55 vCPU-hours.", "These runs were for 8 cuts of its faces together."]}}